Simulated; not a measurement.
{"series": "Core levels after adsorption of the compounds MF3 on bare RuAl(110)", "what_changes": "the central atom M", "about": "These values are gathered from the members' own records, and the series may have further members that aren't given here. A pair of members is compared in the methods that have both. The methods disagree on it if two put it in opposite orders, each by more than any stated margin, and it's otherwise too close to tell if one is within that margin. Signs are counted likewise. A percentage is null where the mean size is within the margin. Agreement between methods doesn't show that they're right.", "quantities": [{"quantity": "shift of the named atom's line from the free molecule's, in eV", "methods_and_checks": ["Plane-wave PAW DFT in VASP 6.6.1, as the difference of total energies with and without a core hole, corrected on a surface for the hole's periodic images. Each functional takes the same structure, which r²SCAN+rVV10 in our DFT code relaxed, mostly from a learned potential's proposal. Each element's binding energies are tied to one measured line, so the functionals' agreement on their size shows little, and it's their changes between members that test them. The runs have a frozen core, and on our test molecules r²SCAN's 2p shifts of Al, Si, P and S were on average 6 to 7% larger than all-electron PySCF's, by up to 0.6 eV, and some metals' were off by as large a share or more. A small shift whose initial- and final-state parts nearly cancel can be off by a larger one. A member with unlike atoms of an element gives the sort that its note names. Unless the quantity names an element, that atom can be of another element from one member to the next, as the one that binds comes first. Outside metals each face has its own zero, its vacuum level, so a change of binding energy between faces includes that of their potentials, and spectra wouldn't show it as it stands. Members can differ in their site and coverage, and their own records have the known errors."], "members": [{"member": "BF3", "note": "1s of B in BF3, bonded to 3 F, and to 2 Ru of the surface; counted from free BF3's B bonded to 3 F; its sort is unchecked against measurements", "r²SCAN": -5.38, "RPBE": -5.22, "PBEsol": -5.07}, {"member": "NF3", "note": "1s of N in NF3, bonded to 3 F, and to Ru of the surface; counted from free NF3's N bonded to 3 F; its sort is unchecked against measurements", "r²SCAN": -5.39, "RPBE": -5.48, "PBEsol": -5.34}], "agreement": {"margin": 0.1, "all methods": {"on_each_member's_sign": {"agree": 2, "disagree": 0}, "on_each_pair's_order": {"agree": 0, "disagree": 0, "too_close_to_tell": 1}}, "RPBE against r²SCAN": {"on_each_member's_sign": {"agree": 2, "disagree": 0}, "on_each_pair's_order": {"agree": 0, "disagree": 0, "too_close_to_tell": 1}, "mean_difference": 0.035, "mean_absolute_difference_as_percent_of_the_mean_size": 2.3, "mean_absolute_difference_in_changes_between_members_as_percent_of_their_mean_size": null}, "PBEsol against r²SCAN": {"on_each_member's_sign": {"agree": 2, "disagree": 0}, "on_each_pair's_order": {"agree": 0, "disagree": 0, "too_close_to_tell": 1}, "mean_difference": 0.18, "mean_absolute_difference_as_percent_of_the_mean_size": 3.3, "mean_absolute_difference_in_changes_between_members_as_percent_of_their_mean_size": null}}}, {"quantity": "F 1s binding energy from the Fermi level, in eV", "methods_and_checks": ["Plane-wave PAW DFT in VASP 6.6.1, as the difference of total energies with and without a core hole, corrected on a surface for the hole's periodic images. Each functional takes the same structure, which r²SCAN+rVV10 in our DFT code relaxed, mostly from a learned potential's proposal. Each element's binding energies are tied to one measured line, so the functionals' agreement on their size shows little, and it's their changes between members that test them. The runs have a frozen core, and on our test molecules r²SCAN's 2p shifts of Al, Si, P and S were on average 6 to 7% larger than all-electron PySCF's, by up to 0.6 eV, and some metals' were off by as large a share or more. A small shift whose initial- and final-state parts nearly cancel can be off by a larger one. A member with unlike atoms of an element gives the sort that its note names. Unless the quantity names an element, that atom can be of another element from one member to the next, as the one that binds comes first. Outside metals each face has its own zero, its vacuum level, so a change of binding energy between faces includes that of their potentials, and spectra wouldn't show it as it stands. Members can differ in their site and coverage, and their own records have the known errors."], "members": [{"member": "BF3", "note": "1s of F in BF3, bonded to B, and to Al of the surface; its sort is unchecked against measurements", "r²SCAN": 685.88, "RPBE": 685.79, "PBEsol": 685.88}, {"member": "NF3", "note": "1s of F in NF3, bonded to N; its sort is unchecked against measurements", "r²SCAN": 685.18, "RPBE": 685.12, "PBEsol": 685.2}], "agreement": {"margin": 0.1, "all methods": {"on_each_member's_sign": {"agree": 2, "disagree": 0}, "on_each_pair's_order": {"agree": 1, "disagree": 0}}, "RPBE against r²SCAN": {"on_each_member's_sign": {"agree": 2, "disagree": 0}, "on_each_pair's_order": {"agree": 1, "disagree": 0}, "mean_difference": -0.075, "mean_absolute_difference_as_percent_of_the_mean_size": 0.0, "mean_absolute_difference_in_changes_between_members_as_percent_of_their_mean_size": 4.3}, "PBEsol against r²SCAN": {"on_each_member's_sign": {"agree": 2, "disagree": 0}, "on_each_pair's_order": {"agree": 1, "disagree": 0}, "mean_difference": 0.01, "mean_absolute_difference_as_percent_of_the_mean_size": 0.0, "mean_absolute_difference_in_changes_between_members_as_percent_of_their_mean_size": 2.9}}}, {"quantity": "shift from the substrate's own line, of a surface atom that the species has changed, in eV", "methods_and_checks": ["Plane-wave PAW DFT in VASP 6.6.1, as the difference of total energies with and without a core hole, corrected on a surface for the hole's periodic images. Each functional takes the same structure, which r²SCAN+rVV10 in our DFT code relaxed, mostly from a learned potential's proposal. Each element's binding energies are tied to one measured line, so the functionals' agreement on their size shows little, and it's their changes between members that test them. The runs have a frozen core, and on our test molecules r²SCAN's 2p shifts of Al, Si, P and S were on average 6 to 7% larger than all-electron PySCF's, by up to 0.6 eV, and some metals' were off by as large a share or more. A small shift whose initial- and final-state parts nearly cancel can be off by a larger one. A member with unlike atoms of an element gives the sort that its note names. Unless the quantity names an element, that atom can be of another element from one member to the next, as the one that binds comes first. Outside metals each face has its own zero, its vacuum level, so a change of binding energy between faces includes that of their potentials, and spectra wouldn't show it as it stands. Members can differ in their site and coverage, and their own records have the known errors."], "members": [{"member": "BF3", "note": "3d5/2 of surface Ru bonded to 6 Al and 4 Ru, and to F and B of the species; its sort is unchecked against measurements", "r²SCAN": 0.03, "RPBE": 0.01, "PBEsol": 0.03}, {"member": "NF3", "note": "3d5/2 of surface Ru bonded to 6 Al and 4 Ru, and to N of the species; its sort is unchecked against measurements", "r²SCAN": 0.35, "RPBE": 0.33, "PBEsol": 0.34}], "agreement": {"margin": 0.1, "all methods": {"on_each_member's_sign": {"agree": 1, "disagree": 0, "too_close_to_tell": 1}, "on_each_pair's_order": {"agree": 1, "disagree": 0}}, "RPBE against r²SCAN": {"on_each_member's_sign": {"agree": 1, "disagree": 0, "too_close_to_tell": 1}, "on_each_pair's_order": {"agree": 1, "disagree": 0}, "mean_difference": -0.02, "mean_absolute_difference_as_percent_of_the_mean_size": 10.5, "mean_absolute_difference_in_changes_between_members_as_percent_of_their_mean_size": 0.0}, "PBEsol against r²SCAN": {"on_each_member's_sign": {"agree": 1, "disagree": 0, "too_close_to_tell": 1}, "on_each_pair's_order": {"agree": 1, "disagree": 0}, "mean_difference": -0.005, "mean_absolute_difference_as_percent_of_the_mean_size": 2.6, "mean_absolute_difference_in_changes_between_members_as_percent_of_their_mean_size": 3.1}}}]}